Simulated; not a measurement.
{"formula": "Cs2RbCr2Br7", "space_group": "I4/mmm", "property": "electric field gradients and quadrupole couplings", "method": {"name": "r²SCAN+U+rVV10 (U = 1 eV on Cr)", "program": "dft", "known_error": "In our tests on 74 crystals, none a known magnet or with a U, 83 quadrupole couplings lay typically 10% from the measured ones, but small ones can be far off, and in four salts with nearly degenerate d orbitals Fe's Mössbauer splittings were mostly 1.6 to 3 times too large."}, "notes": ["The gradients are for atoms at rest. Vzz is the tensor's principal value of largest size. A coupling is the size of eQVzz/h, for the isotope's tabulated quadrupole moment Q (Stone, IAEA, INDC(NDS)-0833, 2021). A site's number counts its element's sites in the structure's order.", "The gradients are those of the magnetic state, whose order, uneven filling of the orbitals or slight distortion can give a site a gradient or an asymmetry that the structure's symmetry forbids. Where it makes a site's atoms differ, the largest is given. An NQR line leaves out the hyperfine field of that order, which would split it.", "The remaining notes are on the crystal's structure and ground state.", "r²SCAN+U+rVV10 can choose the wrong magnetic order, or give one to a crystal that really has none."], "caution": "Some of these results are doubtful; see the notes after them.", "values": {"sites": {"Cs": {"Vzz_1e21_V_per_m2": -0.07, "asymmetry": 0.0, "isotope": "133Cs", "quadrupole_coupling_size_MHz": 0.0055, "highest_NQR_line_MHz": 0.0012}, "Rb": {"Vzz_1e21_V_per_m2": 0.12, "asymmetry": 0.0, "isotope": "87Rb", "quadrupole_coupling_size_MHz": 0.393, "highest_NQR_line_MHz": 0.197}, "Cr": {"Vzz_1e21_V_per_m2": -0.65, "asymmetry": 0.0, "isotope": "53Cr", "quadrupole_coupling_size_MHz": 2.37, "highest_NQR_line_MHz": 1.19}, "Br1": {"Vzz_1e21_V_per_m2": 29.7, "asymmetry": 0.0, "Vzz_axis": "along c (towards a neighbouring Cr)", "isotope": "79Br", "quadrupole_coupling_size_MHz": 222, "highest_NQR_line_MHz": 111}, "Br2": {"Vzz_1e21_V_per_m2": 14.7, "asymmetry": 0.0, "Vzz_axis": "along c (towards a neighbouring Cr)", "isotope": "79Br", "quadrupole_coupling_size_MHz": 110, "highest_NQR_line_MHz": 54.9}, "Br3": {"Vzz_1e21_V_per_m2": 27.3, "asymmetry": 0.05, "Vzz_axis": "at right angles to c (towards a neighbouring Cr)", "isotope": "79Br", "quadrupole_coupling_size_MHz": 204, "highest_NQR_line_MHz": 102}}}, "structure": {"cell": {"a": 5.286, "c": 27.85}, "sites": [["Cs", "4e", 0, 0, 0.1815], ["Rb", "2a", 0, 0, 0], ["Cr", "4e", 0, 0, 0.4054], ["Br", "2b", 0, 0, 0.5], ["Br", "4e", 0, 0, 0.3107], ["Br", "8g", 0, 0.5, 0.0913]], "relaxed_in": "r²SCAN+U+rVV10 (U = 1 eV on Cr)", "starting_structure": "a calculated one from the Alexandria database"}, "ground_state": {"method": "r²SCAN+U+rVV10", "program": "dft", "energy_above_hull_meV_per_atom": 26, "magnetic_order": "ferromagnetic", "kind_of_order_is_decided_in_this_method": false}, "notes_on_the_results": {"notes": ["By Löwdin's projections, Br1's p orbital along the axis of Vzz holds 1.69 electrons, and the two across it 1.94 each on average; Br2's p orbital along the axis of Vzz holds 1.75 electrons, and the two across it 1.85 each on average; Br3's p orbital along the axis of Vzz holds 1.70 electrons, and the two across it 1.90 each on average. These counts move charge from anions to cations, so they compare only between sites with like neighbours, and to about 0.03 electron. In our tests such counts followed large changes of a gradient, but not always those of about 10%.", "At Cs, Rb and Cr, a coarser mesh of k-points may change the gradient by up to a quarter, or by 0.04 × 10²¹ V/m² where it is small.", "The remaining notes are on the crystal's structure and ground state.", "The magnetic order is undecided, since the lowest states are too close to rank with confidence.", "The Cr ions lie on a symmetry axis and, by a rough count from the net moment, may have their d level partly filled, and no run started from a Jahn–Teller distortion that alternates from ion to ion. So r²SCAN+U+rVV10 could have missed a gap that needs such a distortion, or an order of the orbitals or charges.", "The electrons with a U may settle in several states, and this is the lowest that a search found in this cell.", "The crystal comes out as a metal with its U, which suits insulators: a U favours moments, and an order of charges or orbitals that would open a gap can be missed."]}, "run_times": {"this_property": ["r²SCAN+U+rVV10 single point with electric field gradients, 2 runs (12 atoms, spin-polarised): 25 s (256 k-points) and 62 s (576 k-points) on 16 vCPUs (Intel Xeon).", "r²SCAN+U+rVV10 single point (12 atoms, 256 k-points, spin-polarised): 22 s on 16 vCPUs (AMD EPYC).", "Together these used 29 vCPU-minutes."]}}